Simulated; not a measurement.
{"formula": "K2LiNpSe4", "space_group": "P2/m", "property": "magnetic ground state among collinear orders", "method": {"name": "r²SCAN+rVV10", "program": "dft", "known_error": "On compounds of Ce, Yb and the actinides in our tests, it told rightly whether a magnet has a net moment or is an antiferromagnet in 29 of 41, and gave moments to 30 of 43 that have no magnetic order."}, "notes": ["The moments are spins alone, and a site's is that within a sphere whose radius is about 0.4 of its atom's shortest bond.", "A label such as Se1 counts that element's sites, in the structure's order.", "The values with spin–orbit coupling rest on a further run, with no atom moved and the spins started along c. All the others leave it out. A small change in an actinide's spin doesn't show that the coupling matters little.", "A partly filled 5f shell has several states in r²SCAN, and a calculation can end in one that is up to 0.1 eV per atom above the lowest, with another gap and another ranking of the magnetic orders.", "The moments on neptunium are the spins alone, without the orbital moment, which opposes the spin and is usually as large or larger. The real moments on neptunium, and their order, may be quite different, or they may vanish.", "r²SCAN puts the filled 5f levels of neptunium too high and the empty ones too low, so the real gap may be much wider than r²SCAN's."], "caution": "Some of these results are doubtful; see the notes after them.", "structure": {"cell": {"a": 6.942, "b": 4.223, "c": 7.845, "beta": 107.53}, "sites": [["K", "1a", 0, 0, 0], ["K", "1e", 0.5, 0.5, 0], ["Li", "1f", 0, 0.5, 0.5], ["Np", "1g", 0.5, 0, 0.5], ["Se", "2m", 0.2509, 0, 0.6986], ["Se", "2n", 0.2684, 0.5, 0.2969]], "relaxed_in": "r²SCAN+rVV10", "starting_structure": "a calculated one from the Alexandria database"}, "values": {"magnetic_order": "antiferromagnetic", "kind_of_order_is_decided_in_this_method": true, "net_moment_μB_per_formula_unit": 0.0, "site_moments_μB": {"Np": [2.61, -2.61], "Se1": [0.18, -0.18], "Se2": [0.09, -0.09]}, "with_spin_orbit": {"sizes_of_spin_moments_μB": {"Np": 2.4, "Se": 0.11}}, "without_it_on_the_same_k_points": {"sizes_of_spin_moments_μB": {"Np": 2.61, "Se": 0.13}}, "list_of_orders": [{"order": "the ground state's order (spins opposed in none of the Np–Np pairs at 4.22 Å, all at 6.94 Å and half at 7.84 Å)", "energy_meV_per_magnetic_atom": -9.1}, {"order": "spins opposed in none of the Np–Np pairs at 4.22 Å, all at 6.94 Å and all at 7.84 Å", "energy_meV_per_magnetic_atom": -9.1}, {"order": "spins opposed in none of the Np–Np pairs at 4.22 Å, all at 6.94 Å and none at 7.84 Å", "energy_meV_per_magnetic_atom": -8.7}, {"order": "spins opposed in none of the Np–Np pairs at 4.22 Å, half at 6.94 Å and none at 7.84 Å", "energy_meV_per_magnetic_atom": -4.5}, {"order": "parallel spins", "energy_meV_per_magnetic_atom": 0}, {"order": "spins opposed in all of the Np–Np pairs at 4.22 Å, none at 6.94 Å and none at 7.84 Å", "energy_meV_per_magnetic_atom": 17.3}]}, "ground_state": {"method": "r²SCAN+rVV10", "program": "dft", "energy_above_hull_meV_per_atom": 89}, "notes_on_the_results": {"notes": ["By their coarse meshes of k-points, the list's energies can be several meV off.", "Spins are parallel out to 4.22 Å, and opposed in all of the Np–Np pairs at 6.94 Å and in half at 7.84 Å.", "This is the lowest state found from 11 collinear starts. The list's distances and energies, per Np, are from rougher runs with fewer k-points, on the structure relaxed from parallel spins. With the full k-points, and relaxed only where that promised a gain, this state lies 9.1 meV per Np below parallel spins. Relaxing this order promised next to no gain, so its structure is the one to which the parallel start relaxed. The list leaves out further states, from −0.9 up.", "The ground state's band edges weren't searched for again with spin–orbit coupling, so its gap with that may be too wide."]}}